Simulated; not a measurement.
{"formula": "LiInSn", "space_group": "F-43m", "property": "Bader charges", "method": {"name": "r²SCAN, with Bader's analysis of the density", "program": "our DFT code", "known_error": "In our tests on over 100 crystals, our DFT code's and VASP's mean charges of an element differed by 0.01 e in the median, and by about 0.3 e at most, in perchlorates, where our DFT code's match a calculation with all the electrons."}, "notes": ["A Bader charge is not an oxidation state: in a salt it's usually smaller, and in an alloy it also counts how the atoms share the space.", "Our own script averages the atoms' charges, and gives any maximum of the density on a bond between two like atoms of a non-metal or metalloid to those atoms.", "Electrons between the atoms, as in an electride, count as an atom's unless the density has a maximum there.", "The values leave out spin–orbit coupling.", "The remaining notes are on the crystal's structure and ground state.", "A real form can lie above another if it is made at high pressure or temperature. DFT can also misrank two forms, as r²SCAN puts rutile above anatase, and hcp Co above bcc."], "caution": "The crystal's structure or ground state is in some doubt; see the notes after the results.", "structure": {"cell": {"a": 6.713}, "sites": [["Li", "4a", 0, 0, 0], ["In", "4c", 0.25, 0.25, 0.25], ["Sn", "4b", 0.5, 0.5, 0.5]], "relaxed_in": "r²SCAN", "starting_structure": "a measured one from the Crystallography Open Database"}, "values": {"mean_charges_e": {"Li": 0.88, "In": -0.38, "Sn": -0.51}, "mean_basin_volumes_Å3": {"Li": 4.3, "In": 32.6, "Sn": 38.7}}, "ground_state": {"method": "r²SCAN", "program": "our DFT code", "energy_above_hull_meV_per_atom": 36, "magnetic_order": "none"}, "notes_on_the_results": {"notes": ["The remaining notes are on the crystal's structure and ground state.", "The crystal lies 36 meV per atom above another structure of this formula, one from the Materials Project in space group F-43m too but with its atoms arranged differently.", "The ground state's bands, in r²SCAN, touch or overlap only slightly, and that functional can close a real gap."]}, "run_times": {"this_property": ["Our DFT code, r²SCAN single point with Bader charges (3 atoms, 14×14×14 k-mesh): 8 s on 4 vCPUs (AMD EPYC)."]}}